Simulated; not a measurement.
{"formula": "Sn2AsTe", "space_group": "R-3m", "property": "orbital make-up of the electronic states", "method": {"name": "r²SCAN+rVV10, with Löwdin's projections of the states", "program": "our DFT code", "known_error": "In our tests on 61 crystals, our DFT code and VASP agreed within 0.05 eV on a centre and 1 point on a share nine times in ten, but another choice of orbitals often changes a share by 10 to 60% of itself, and typically moves a centre by 0.1 eV, or by 0.3 for an early metal's d and 0.7 for a metal's p."}, "notes": ["Our DFT code projects the states on free atoms' orbitals, made orthogonal by Löwdin's method, and our own script averages over energy, so counts and shares are approximate.", "A shell's centre is the mean energy of the middle 80% of its filled states, over all its element's atoms, and its marks are the means around their 10% and 90% points. Its count includes its share of the bonds, so a formally empty shell has one too.", "Energies are from the Fermi level, and states are counted down to −17 eV. A shell may have gaps between its marks, so its centre is a mean and needn't be a level. Weight in a distant band can pull a mark far out, and the centre too.", "Densities of states are of both spins, and are converged to about 5%, except beside narrow peaks and in dips. Those at the Fermi level are averaged over about 0.1 eV, so beside a steep edge they take in its tail.", "The rest of the states lies in shells that aren't named, such as most elements' outer s, or in no orbital, as between the atoms.", "These states are calculated without spin–orbit coupling, which would split Sn 5p and Te 5p."], "values": {"filled_shells": {"Sn 5s": {"electrons_per_atom": 1.7, "centre_eV": -6.44, "lower_mark_eV": -10.2, "upper_mark_eV": -1.2}, "Sn 5p": {"electrons_per_atom": 2.1, "centre_eV": null, "lower_mark_eV": null, "upper_mark_eV": -1.0}, "As 4s": {"electrons_per_atom": 1.7, "centre_eV": -10.79, "lower_mark_eV": -12.4, "upper_mark_eV": -5.2}, "As 4p": {"electrons_per_atom": 3.6, "centre_eV": -3.21, "lower_mark_eV": -7.4, "upper_mark_eV": -0.8}, "Te 5s": {"electrons_per_atom": 1.8, "centre_eV": -11.44, "lower_mark_eV": -12.5, "upper_mark_eV": -7.0}, "Te 5p": {"electrons_per_atom": 4.2, "centre_eV": -3.03, "lower_mark_eV": -6.6, "upper_mark_eV": -0.9}}, "states_at_the_fermi_level_per_eV_per_atom": 0.54, "mean_states_per_eV_per_atom_in_ranges_from_the_fermi_level": {"−1.5 to 0 eV": 0.46, "−0.3 to 0 eV": 0.56, "0 to 0.3 eV": 0.44, "0 to 1.5 eV": 0.26}, "shares_at_the_fermi_level_percent": {"As 4p": 27, "Te 5p": 26, "Sn 5s": 21, "Sn 5p": 21, "As 4s": 1, "Te 5s": 1, "the rest": 3}, "states_at_the_fermi_level_per_eV_per_atom_of_its_element": {"Sn 5s": 0.23, "Sn 5p": 0.23, "As 4s": 0.029, "As 4p": 0.59, "Te 5s": 0.018, "Te 5p": 0.57}}, "structure": {"cell": {"a": 4.208, "c": 21.203}, "sites": [["Sn", "6c", 0, 0, 0.2596], ["As", "3a", 0, 0, 0], ["Te", "3b", 0, 0, 0.5]], "relaxed_in": "r²SCAN+rVV10", "starting_structure": "a calculated one from the Alexandria database"}, "ground_state": {"method": "r²SCAN+rVV10", "program": "our DFT code", "energy_above_hull_meV_per_atom": 36, "magnetic_order": "none"}, "notes_on_the_results": {"notes": ["Part of Sn 5p lies far down, among the s bands, which pull its lower mark down to −11.5 eV, and can pull its centre too, which comes out at −4.07 eV, so neither is given as a value.", "Within 1.5 eV of the Fermi level the density of states, per eV and atom and averaged over about 0.1 eV, is highest (0.66) at the lower end of that range. Within 1.5 eV of the Fermi level it is lowest (0.070) at +0.90 eV."]}, "run_times": {"this_property": ["Our DFT code, r²SCAN+rVV10 single point with density of states (4 atoms, 10×10×10 k-mesh, 18×18×18 k-mesh for the density of states): 17 s on 16 vCPUs (AMD EPYC)."]}}